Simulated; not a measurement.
{"formula": "SrSiO3", "space_group": "C2/c", "property": "lattice thermal conductivity", "of": {"temperature_K": 300}, "method": {"name": "the phonons' Boltzmann equation with three-phonon, four-phonon and isotope scattering, and wave-like tunnelling between branches, on forces from r²SCAN", "program": "The DFT code, phono3py 4.13 and FourPhonon 1.3, with our own scripts for the force constants", "known_error": "In our test of r²SCAN near 300 K on 44 crystals that are bonded in three dimensions, it lay typically 13% above single crystals' measured values and 50% above polycrystals', and one in ten was off by a factor of 2."}, "notes": ["The conductivity is a mean over directions, for the perfect lattice as it is at 0 K, whether or not that survives to this temperature.", "The force constants were fitted to the forces in 70 randomly displaced supercells, with Born charges found by perturbation theory with r²SCAN.", "The strongest bonds set the cubic forces' share, which says little of a loosely held atom.", "The carriers' medians are weighted by the heat that each mode carries, and that of the free path needn't be the product of the other two. These medians follow whichever modes still carry the heat, so more scattering can raise them.", "Branches are counted from the lowest at each wavevector.", "The phonons' mesh has 210 wavevectors, and a listed mode's share of the heat is that of all its equivalent wavevectors together. The modes nearest Γ also stand for the longer waves that the mesh misses, so their shares, and those of the lowest frequencies, depend on the mesh.", "Tunnelling between branches is in the conductivity, and is left out of the shares of the heat and of the medians. Tunnelling isn't calculated again for any figure in grains, with one isotope or without four-phonon scattering.", "The grains' walls are taken to scatter every phonon.", "Wavevectors q are in the reciprocal axes of the conventional cell.", "The remaining notes are on the crystal's structure and ground state.", "The gap in r²SCAN is typically 20 to 30% too narrow, by our tests."], "structure": {"cell": {"a": 12.346, "b": 7.152, "c": 10.892, "beta": 111.61}, "sites": [["Sr", "4c", 0.25, 0.25, 0], ["Sr", "8f", 0.0869, 0.2404, 0.4991], ["Si", "4e", 0, 0.8316, 0.25], ["Si", "8f", 0.1239, 0.4579, 0.2463], ["O", "4e", 0, 0.3686, 0.25], ["O", "8f", 0.0472, 0.0654, 0.8892], ["O", "8f", 0.1067, 0.3105, 0.7482], ["O", "8f", 0.127, 0.4079, 0.105], ["O", "8f", 0.2224, 0.4059, 0.3846]], "relaxed_in": "r²SCAN", "starting_structure": "a measured one from the Crystallography Open Database"}, "values": {"conductivity_W_per_m_K": 3.0, "conductivity_by_axis_W_per_m_K": {"a": 2.6, "b": 2.6, "c": 3.4}, "principal_conductivities_W_per_m_K": [2.6, 2.6, 3.7], "isotopically_pure_conductivity_W_per_m_K": 3.0, "conductivity_in_100_nm_grains_W_per_m_K": 2.2, "lattice_thermal_diffusivity_mm2_per_s": 1.5, "isochoric_heat_capacity_MJ_per_m3_K": 1.95, "heat_carriers": {"median_free_path_nm": 29, "median_speed_km_per_s": 3.1, "median_lifetime_ps": 7.2, "percent_of_heat_capacity_that_carries_half_the_heat": 0.59}, "frequency_below_which_heat_is_carried_cm-1": {"50%": 58, "90%": 154}, "percent_of_heat_by_frequency_cm-1": {"0 to 25": 3, "25 to 50": 39, "50 to 75": 27, "75 to 100": 13, "100 to 125": 5, "125 to 150": 2, "150 to 175": 2, "175 to 200": 2, "200 to 225": 1, "225 to 250": 1, "over 250": 5}, "percent_of_heat_by_branch": {"1": 29, "2": 21, "3": 23, "4": 2, "5": 7, "6": 1, "7 to 90": 16}, "modes_that_carry_the_most_heat": [{"branch": 3, "at": "q = (0, 0, 1/5)", "equivalent_wavevectors": 2, "frequency_cm-1": 43, "speed_km_per_s": 6.5, "lifetime_ps": 24, "percent_of_heat": 5.2}, {"branch": 3, "at": "q = (0, 1/7, 0)", "equivalent_wavevectors": 2, "frequency_cm-1": 37, "speed_km_per_s": 5.4, "lifetime_ps": 22, "percent_of_heat": 3.3}, {"branch": 1, "at": "q = (0, 1/7, 0)", "equivalent_wavevectors": 2, "frequency_cm-1": 22, "speed_km_per_s": 3.2, "lifetime_ps": 58, "percent_of_heat": 3.2}, {"branch": 1, "at": "q = (0, 1/7, 1/5)", "equivalent_wavevectors": 4, "frequency_cm-1": 29, "speed_km_per_s": 3.0, "lifetime_ps": 32, "percent_of_heat": 2.7}, {"branch": 3, "at": "q = (0, 1/7, 1/5)", "equivalent_wavevectors": 4, "frequency_cm-1": 60, "speed_km_per_s": 6.0, "lifetime_ps": 6.7, "percent_of_heat": 2.3}, {"branch": 3, "at": "q = (1/3, 0, −1/5)", "equivalent_wavevectors": 2, "frequency_cm-1": 55, "speed_km_per_s": 5.6, "lifetime_ps": 9.3, "percent_of_heat": 2.1}, {"branch": 3, "at": "q = (1/3, 1/7, −1/5)", "equivalent_wavevectors": 4, "frequency_cm-1": 65, "speed_km_per_s": 5.0, "lifetime_ps": 7.3, "percent_of_heat": 2.0}, {"branch": 2, "at": "q = (1/3, 0, 0)", "equivalent_wavevectors": 2, "frequency_cm-1": 33, "speed_km_per_s": 3.8, "lifetime_ps": 19, "percent_of_heat": 1.9}], "heat_capacity_weighted_anharmonic_linewidth_percent_of_frequency": 2.2, "cubic_forces_at_classical_thermal_displacements_percent_of_harmonic": 14, "four_phonon_percent_of_heat_carrying_phonons_scattering": 8, "tunnelling_percent_of_conductivity": 11}, "ground_state": {"method": "r²SCAN", "program": "dft", "energy_above_hull_meV_per_atom": 0, "magnetic_order": "none"}, "notes_on_the_results": {"notes": ["The direction of the lowest principal value lies 10° from a.", "The conductivity would be 9% higher without four-phonon scattering, and unchanged in the relaxation-time approximation.", "Our own correction for the longest sound waves, which phono3py's mesh samples poorly, gives 16% of the conductivity.", "A separate calculation of its harmonic spectrum, by frozen waves, found no imaginary mode at its own wavevectors."]}, "run_times": {"this_property": ["Drawing of randomly displaced supercells: 2 s on 4 vCPUs (AMD EPYC).", "r²SCAN single point, 74 runs: from 6 s (90 atoms, 2 k-points) to 27 s (150 atoms, 4 k-points) on 16 vCPUs, summing to 18 min.", "r²SCAN DFPT permittivity and Born charges with their ground state (30 atoms, 24 k-points, further k-points of its own for the field's response): 17 s on 16 vCPUs (AMD EPYC).", "phono3py and FourPhonon, phonon Boltzmann transport with three-phonon scattering and randomly sampled four-phonon processes, after a fit of force constants to given forces (30 atoms, 210 three-phonon q-points): 13 min on 16 vCPUs (AMD EPYC).", "Together these used 8.3 vCPU-hours."]}}